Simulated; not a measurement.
{"formula": "La3InO6", "space_group": "Cmc2_1", "property": "band gap under pressure", "method": {"name": "r²SCAN, from cells of slightly less and more volume with the shape and atoms relaxed, at 0 K", "program": "dft", "known_error": "In our tests of r²SCAN on nine mostly stiff crystals without moments, the gap's dE/d ln V was on average 1.0 eV from the measured one and its dE/dP 7 meV per GPa, though a soft crystal's error per GPa can be many times that."}, "notes": ["The remaining notes are on the crystal's structure and ground state.", "The gap in r²SCAN is typically 20 to 30% too narrow, by our tests."], "structure": {"cell": {"a": 9.466, "b": 11.902, "c": 5.842}, "sites": [["La", "4a", 0, 0.1034, 0], ["La", "8b", 0.1958, 0.3934, 0.0432], ["In", "4a", 0, 0.314, 0.5678], ["O", "4a", 0, 0.2823, 0.2256], ["O", "4a", 0, 0.4681, 0.734], ["O", "8b", 0.1594, 0.0135, 0.2732], ["O", "8b", 0.1595, 0.2365, 0.7569]], "relaxed_in": "r²SCAN", "starting_structure": "a calculated one from the Alexandria database"}, "values": {"gap_slope_with_pressure_meV_per_GPa": 8.5, "gap_slope_with_log_volume_eV": -1.01, "least_direct_gap_slope_with_log_volume_eV": -1.79, "hydrostatic_bulk_modulus_GPa": 119}, "ground_state": {"method": "r²SCAN", "program": "dft", "energy_above_hull_meV_per_atom": 29, "band_gap_eV": 3.29, "magnetic_order": "none"}, "notes_on_the_results": {"notes": ["With 2% less and more volume (steps of 0.02 in ln V), and the shape and atoms relaxed, the pressure changes by +2.48 and −2.27 GPa, which is a bulk modulus of 119 GPa. Each 1% of volume changes a by 0.38%, b by 0.38% and c by 0.24%.", "The r²SCAN gap changes by +17 meV when squeezed and by −23 meV when stretched, so dE/d ln V is −1.01 eV and dE/dP is 8.5 meV per GPa.", "The least direct gap changes by +34 meV when squeezed and by −38 meV when stretched, so its dE/d ln V is −1.79 eV and its dE/dP is 15.1 meV per GPa."]}, "run_times": {"this_property": ["r²SCAN relaxation in a fixed cell, 6 runs (20 atoms, 120 k-points): from 20 s (3 steps) to 37 s (5 steps) on 16 vCPUs (AMD EPYC), summing to 3.0 min.", "r²SCAN single point with band energies, 3 runs (20 atoms, 32 k-points, bands at 39 k-points): 13 to 16 s each on 16 vCPUs (AMD EPYC), summing to 42 s.", "Together these used 59 vCPU-minutes."]}}